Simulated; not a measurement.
{"formula": "Mg4IrPt3", "space_group": "P4/mmm", "property": "relaxed structure and formation energy", "method": {"name": "r²SCAN", "program": "our DFT code", "known_error": "On alloys and other crystals with few anions or none in our tests, it missed measured formation enthalpies by 0.05 eV per atom and volumes by 1.5% on average. Its competing phases and elements may have used any of our builds. Put on one zero, their energies agreed within 0.13 meV per atom in nine of ten, but about one magnetic run in fifty ended in another state."}, "notes": ["A learned potential took the relaxation's first steps, and DFT finished it. No distortion of lower symmetry was looked for, except any that an order of spins or orbitals brings, so the crystal may be unstable against one.", "The values with spin–orbit coupling rest on a further run, with no atom moved. All the others leave it out. In our tests on six compounds, our DFT code and VASP differed by 0.01 eV per atom on average in the coupling's effect on the formation energy.", "The hull is built from a list of measured and predicted phases of these elements, in the same method. Most of those were relaxed by a learned potential and then loosely by DFT, which in a few left the potential's cell as it was.", "In our tests the cohesive energies of 22 transition metals missed by 0.4 eV per atom on average, and a compound carries its elements' errors in proportion.", "The states at the Fermi level are averaged over about 0.1 eV.", "A label such as Mg1 counts that element's sites, in the structure's order.", "The formation energy is relative to hcp Mg, fcc Ir and fcc Pt."], "caution": "Some of these results are doubtful; see the notes after them.", "structure": {"cell": {"a": 3.149, "c": 12.268}, "sites": [["Mg", "2g", 0, 0, 0.1205], ["Mg", "2g", 0, 0, 0.3739], ["Ir", "1c", 0.5, 0.5, 0], ["Pt", "1d", 0.5, 0.5, 0.5], ["Pt", "2h", 0.5, 0.5, 0.2488]], "relaxed_in": "r²SCAN", "before_relaxation": {"source": "a calculated one from the Alexandria database", "space_group": "P4/mmm", "cell": {"a": 3.199, "c": 12.25}, "sites": [["Mg", "2g", 0, 0, 0.1201], ["Mg", "2g", 0, 0, 0.3741], ["Ir", "1c", 0.5, 0.5, 0], ["Pt", "1d", 0.5, 0.5, 0.5], ["Pt", "2h", 0.5, 0.5, 0.249]]}}, "values": {"formation_energy_eV_per_atom": -0.758, "energy_above_hull_meV_per_atom": 26, "cohesive_energy_eV_per_atom": 4.63, "band_gap_eV": 0.0, "states_at_fermi_level_per_eV_per_atom": 0.3, "unenhanced_sommerfeld_coefficient_mJ_per_K2_per_mol_of_atoms": 0.7, "density_g_per_cm3": 11.94, "volume_Å3_per_atom": 15.21, "magnetic_order": "none", "formation_energy_with_spin_orbit_eV_per_atom": -0.721, "band_gap_with_spin_orbit_eV": 0.0, "states_at_fermi_level_with_spin_orbit_per_eV_per_atom": 0.31, "dimensions_of_bonding": 3, "is_polar": false, "nearest_neighbours_Å": {"Mg–Ir": 2.67, "Mg–Pt": 2.7}, "neighbours": {"Mg1": "4 Ir at 2.67 Å, 4 Pt at 2.73 Å and 6 Mg (1 at 2.96, 1 at 3.11 and 4 at 3.15 Å)", "Mg2": "8 Pt (4 at 2.70 and 4 at 2.71 Å) and 6 Mg (1 at 3.10, 1 at 3.11 and 4 at 3.15 Å)", "Ir": "8 Mg at 2.67 Å, 2 Pt at 3.05 Å and 4 Ir at 3.15 Å", "Pt1": "8 Mg at 2.71 Å and 6 Pt (2 at 3.08 and 4 at 3.15 Å)", "Pt2": "8 Mg (4 at 2.70 and 4 at 2.73 Å), 1 Ir at 3.05 Å and 5 Pt (1 at 3.08 and 4 at 3.15 Å)"}, "lowest_mixture_of_other_formulas": [{"formula": "MgPt", "space_group": "P4/mmm", "share_of_atoms": 0.75, "formation_energy_eV_per_atom": -0.912, "structure_is_by_analogy": true}, {"formula": "MgIr", "space_group": "Cmce", "share_of_atoms": 0.25, "formation_energy_eV_per_atom": -0.401, "structure_is_from": "the Materials Project"}], "energy_above_that_mixture_meV_per_atom": 26}, "notes_on_the_results": {"notes": ["In a separate calculation of its elastic constants at 0 K, a strain lowered the structure's energy, so it came out mechanically unstable. These values are for it undistorted.", "Another structure of this formula, one built by analogy with a form of Li₃Mg₄Ir, in space group P4/mmm too but with its atoms arranged differently, lies 13 meV per atom below the crystal. That structure has a formation energy of −0.770 eV per atom and 15.2 Å³ per atom, and is listed with 8 atoms in its primitive cell. On its own mesh of k-points, that structure's gap is zero in r²SCAN.", "No lower state came from starting with parallel or opposed spins."]}, "run_times": {"relaxation_and_ground_state": ["The learned potential PET-MAD, first guess at the structure, which DFT may not use (8 atoms): 9 s on 4 vCPUs (AMD EPYC).", "Our DFT code, r²SCAN single point, 9 runs: from 8 s (8 atoms, 72 k-points, spin-polarised) to 28 s (16 atoms, 128 k-points, spin-polarised, light settings) on 4 vCPUs (AMD EPYC), summing to 2.3 min.", "Our DFT code, r²SCAN single point (16 atoms, 128 k-points, spin-polarised, light settings): 11 s on 16 vCPUs (AMD EPYC).", "Our DFT code, r²SCAN relaxation (8 atoms, 288 k-points, 4 steps): 13 s on 4 vCPUs (AMD EPYC).", "Our DFT code, r²SCAN single point with band energies (8 atoms, 392 k-points, bands at 198 k-points): 22 s on 4 vCPUs (AMD EPYC).", "Our DFT code, r²SCAN single point with density of states (8 atoms, 243 k-points, 1,944-point k-mesh for the density of states): 13 s on 4 vCPUs (AMD EPYC).", "Our DFT code, r²SCAN+SOC single point with density of states (8 atoms, 243 k-points, 1,944-point k-mesh for the density of states): 15 s on 16 vCPUs (AMD EPYC).", "Together these used 20 vCPU-minutes."]}}